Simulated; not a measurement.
{"material": "amorphous Ge₄₈As₂₀Se₃₂", "family": "selector and phase-change alloys", "design": {"base": "Ge", "second": "Se", "second_percent": 32, "third": "As", "third_percent": 20, "fourth": null, "fourth_percent": 0}, "nominal_atomic_percent": {"As": 20.0, "Ge": 48.0, "Se": 32.0}, "method": "One cell of this glass, which learned potentials quenched from the melt and DFT then relaxed. One cell's values scatter about the glass's. The melts were cooled under a load, which was chosen to bring six trial glasses near their measured densities. So fast a quench leaves more disorder than a real glass has, and the composition may really crystallise or unmix. The cells were relaxed in r²SCAN+rVV10 at one k-point, without spin, first by VASP and then more tightly by our DFT code, which moved this cell's atoms by up to 0.09 Å. The density, the neighbours, the spectrum and HSE06's levels are our DFT code's, of the cells as it left them. The moduli, the formation energy and any dielectric constant are VASP's, of the cells as VASP had left them. A cell counts as relaxed if no force is over 0.15 eV/Å. A learned potential proposes how the ions follow a strain or a field, and directions in which it slides are pinned. That can leave one cell's modulus a fifth too high. The moduli are Voigt's averages, an upper bound. Neighbours are counted within 0.4 Å of the sum of their covalent radii but not across four-membered rings, and their means are over the atoms. The mean bond length averages each kind of bond's median. The formation energy is from the elements' crystals and molecules, whose runs had their own cutoff and k-meshes, with no correction. The electrons' responses are plain r²SCAN's. The spectrum is our DFT code's, of independent electrons on a 2×2×2 mesh, with the empty bands raised by HSE06's shift. Tauc's line is fitted where α is 100,000 to 400,000 per cm. The index is at 1550 nm, from that spectrum alone. The index leaves out the defects' absorption, below the Tauc gap or under 0.25 eV in r²SCAN. A nearly gapless cell's index can be a fifth from the others'. In plain r²SCAN this cell's gap is 0.35 eV at Γ, but 0.25 eV on the spectrum's mesh, so a gap at Γ overstates its band gap.", "check_against_measurements": {"summary": "Against measurements on chalcogenide films and glasses, this method's mean error, and its root-mean-square error in a change, were: density 3% low and 4% (32 cases, and 1 with no value); Young's modulus 14% low and 20% (32 cases); index 7% high and 11% (18 cases); dielectric constant κ 4% high and 24% (8 cases, and 2 with no value); Tauc gap 22% low and 29% (27 cases). Over amorphous materials of all sorts, they were 1% high and 2% for 50 bond lengths, and 1% high and 13% for 53 coordination numbers. Between like materials the Tauc gap did no better than predicting no change. There were too few cases to judge dielectric constant κ. No formation energy or thermal conductivity was compared. The check didn't have our DFT code's relaxation, spectra and levels, so the errors with those are untested.", "properties": {"density": {"bar": "met", "least_change_taken_as_resolved": "10%"}, "Young's modulus": {"bar": "missed, with an error in a change of 20%, against a bar of 13% and 44% for predicting no change", "least_change_taken_as_resolved": "22%"}, "refractive index": {"bar": "missed, with an error in a change of 11%, against a bar of 3.5% and 22% for predicting no change", "least_change_taken_as_resolved": "13%"}, "mean bond length": {"bar": "missed, with an error in a change of 2.7% among films, against a bar of 2% and 22% for predicting no change", "least_change_taken_as_resolved": "4%"}, "mean coordination number": {"bar": "missed, with an error in a change of 13% (15% among films), against a bar of 10% and 69% for predicting no change", "least_change_taken_as_resolved": "17%"}}, "failed": {"Tauc gap, between like materials": "an error in a change of 29%, against a bar of 9% and 24% for predicting no change"}}, "atoms_in_the_cell": {"As": 20, "Ge": 48, "Se": 32}, "density_g_per_cm3": 4.998, "youngs_modulus_gpa": null, "mean_coordination": 3.18, "mean_bond_length_angstrom": 2.467, "formation_energy_ev_per_atom": -0.023, "refractive_index": 4.407, "tauc_gap_ev": 0.446, "bulk_modulus_gpa": null, "shear_modulus_gpa": null, "hse06_gap_between_levels_at_gamma_ev": 0.613, "failures": ["It gave no response to a field. As VASP had left it, its gap in r²SCAN is under 0.25 eV on the spectrum's finer mesh, which is too narrow for a finite field, and its response is left out."], "structure_from_the_learned_potential": {"cubic_cell_side_angstrom": 13.577, "positions_angstrom": {"As": [[11.37, 13.549, 11.514], [5.342, 13.47, 3.994], [6.03, 11.211, 0.909], [3.695, 7.81, 0.232], [10.333, 11.495, 12.566], [7.823, 3.105, 10.558], [9.567, 8.977, 1.297], [11.941, 7.975, 10.612], [8.817, 12.86, 1.814], [6.218, 9.83, 2.985], [2.049, 7.159, 6.604], [7.542, 7.694, 0.598], [10.936, 3.444, 9.973], [0.024, 10.874, 10.001], [3.413, 3.933, 12.072], [12.336, 0.564, 7.305], [3.018, 10.801, 11.59], [10.458, 6.121, 11.379], [0.139, 12.606, 11.694], [12.852, 3.423, 13.401]], "Ge": [[8.817, 2.809, 6.639], [11.231, 1.555, 13.542], [6.56, 11.1, 7.064], [13.234, 12.269, 1.713], [10.385, 9.905, 10.664], [5.189, 9.628, 8.508], [4.972, 4.961, 4.835], [4.613, 6.283, 2.626], [3.745, 3.328, 0.967], [8.548, 10.608, 2.852], [11.968, 7.367, 4.299], [9.902, 7.179, 2.975], [5.354, 2.715, 10.855], [5.37, 11.173, 4.859], [3.232, 0.693, 1.857], [0.39, 2.23, 2.821], [8.378, 1.607, 8.752], [5.423, 1.201, 6.073], [12.686, 10.987, 13.252], [12.494, 11.836, 8.123], [13.261, 3.738, 10.912], [1.165, 5.08, 5.632], [4.217, 6.016, 6.927], [11.448, 5.467, 13.554], [4.802, 5.826, 12.789], [10.734, 4.375, 7.528], [12.469, 11.282, 4.672], [5.72, 9.123, 13.255], [2.99, 10.463, 5.286], [0.917, 1.844, 7.984], [8.186, 1.062, 12.054], [1.35, 5.499, 11.823], [2.235, 11.931, 9.395], [11.2, 0.055, 1.983], [3.677, 12.01, 0.534], [1.271, 11.723, 3.698], [10.84, 1.137, 9.231], [8.284, 7.181, 11.928], [7.721, 0.43, 3.67], [5.305, 10.047, 10.984], [13.299, 8.65, 12.588], [9.131, 7.316, 6.653], [6.693, 3.23, 5.367], [2.156, 8.493, 11.909], [4.665, 13.256, 11.7], [8.683, 9.821, 6.95], [7.025, 13.523, 7.511], [3.393, 2.278, 7.166]], "Se": [[2.924, 9.988, 7.823], [13.318, 10.222, 6.672], [13.148, 5.312, 3.867], [5.861, 1.416, 13.019], [7.51, 2.718, 3.171], [10.093, 11.215, 8.569], [8.938, 0.341, 5.806], [12.987, 7.11, 0.793], [0.156, 4.124, 7.573], [9.121, 2.555, 0.165], [2.494, 5.115, 1.979], [11.712, 1.669, 3.614], [5.905, 7.58, 7.539], [11.543, 7.299, 6.636], [8.106, 6.802, 4.528], [4.103, 4.185, 8.514], [4.504, 0.923, 9.51], [9.893, 5.139, 1.767], [2.192, 7.005, 10.063], [0.836, 0.682, 0.785], [5.909, 4.642, 1.046], [2.561, 10.446, 2.024], [6.329, 6.155, 10.989], [2.012, 0.429, 4.088], [9.829, 10.336, 4.903], [6.642, 11.998, 11.03], [12.966, 9.286, 3.298], [2.939, 3.477, 4.96], [8.65, 5.638, 8.235], [1.098, 1.84, 10.369], [2.848, 8.136, 4.559], [8.227, 8.971, 10.341]]}}, "structure_relaxed_by_dft": {"cubic_cell_side_angstrom": 13.564, "positions_angstrom": {"As": [[11.421, 0.015, 11.476], [5.332, 13.41, 4.053], [5.99, 11.238, 0.94], [3.705, 7.809, 0.22], [10.346, 11.52, 12.462], [7.699, 3.142, 10.549], [9.613, 8.988, 1.248], [11.983, 7.98, 10.605], [8.795, 12.903, 1.775], [6.195, 9.798, 2.976], [2.016, 7.079, 6.545], [7.576, 7.677, 0.586], [10.936, 3.566, 9.955], [0.078, 10.956, 9.934], [3.371, 3.934, 12.124], [12.257, 0.675, 7.232], [3.034, 10.81, 11.513], [10.486, 6.16, 11.352], [0.177, 12.618, 11.691], [12.868, 3.422, 13.425]], "Ge": [[8.85, 2.848, 6.584], [11.252, 1.556, 13.539], [6.593, 11.062, 7.095], [13.265, 12.269, 1.646], [10.416, 9.895, 10.578], [5.217, 9.547, 8.523], [4.952, 4.899, 4.826], [4.613, 6.339, 2.696], [3.716, 3.421, 1.118], [8.496, 10.6, 2.768], [11.932, 7.294, 4.322], [9.924, 7.19, 2.945], [5.313, 2.646, 11.01], [5.371, 11.101, 4.915], [3.243, 0.669, 1.876], [0.425, 2.173, 2.855], [8.337, 1.673, 8.72], [5.403, 1.129, 6.142], [12.66, 10.981, 13.208], [12.488, 11.923, 8.077], [13.26, 3.743, 10.925], [1.128, 5.018, 5.575], [4.179, 5.947, 6.913], [11.42, 5.447, 13.548], [4.786, 5.834, 12.763], [10.811, 4.436, 7.448], [12.465, 11.136, 4.645], [5.758, 9.137, 13.278], [2.947, 10.48, 5.363], [0.877, 1.865, 7.937], [8.153, 1.118, 12.07], [1.356, 5.497, 11.802], [2.311, 11.887, 9.239], [11.205, 0.015, 1.982], [3.554, 11.899, 0.607], [1.188, 11.652, 3.585], [10.813, 1.224, 9.264], [8.267, 7.175, 11.864], [7.694, 0.428, 3.681], [5.348, 10.019, 10.992], [13.325, 8.643, 12.608], [9.085, 7.308, 6.604], [6.642, 3.176, 5.446], [2.189, 8.522, 11.89], [4.697, 13.18, 11.76], [8.665, 9.781, 6.878], [7.049, 13.482, 7.533], [3.349, 2.242, 7.105]], "Se": [[2.936, 9.829, 7.867], [13.378, 10.278, 6.686], [12.934, 5.121, 3.957], [5.872, 1.391, 13.123], [7.452, 2.719, 3.218], [10.115, 11.21, 8.504], [8.916, 0.376, 5.836], [12.964, 7.083, 0.807], [0.319, 4.198, 7.681], [9.194, 2.66, 0.069], [2.459, 5.263, 2.068], [11.714, 1.587, 3.659], [5.874, 7.561, 7.388], [11.488, 7.428, 6.648], [8.074, 6.931, 4.452], [4.108, 4.093, 8.484], [4.473, 0.919, 9.595], [9.861, 5.125, 1.791], [2.206, 6.987, 10.053], [0.847, 0.755, 0.775], [5.942, 4.686, 1.007], [2.606, 10.272, 2.138], [6.267, 6.192, 10.916], [1.979, 0.335, 4.088], [9.754, 10.56, 4.87], [6.7, 11.987, 11.013], [12.983, 9.14, 3.311], [2.906, 3.409, 4.918], [8.625, 5.585, 8.149], [0.994, 1.762, 10.316], [2.814, 8.132, 4.534], [8.272, 8.926, 10.245]]}}, "structure_as_vasp_had_left_it": {"cubic_cell_side_angstrom": 13.574, "positions_angstrom": {"As": [[11.43, 0.016, 11.486], [5.324, 13.417, 4.047], [5.999, 11.244, 0.946], [3.707, 7.814, 0.219], [10.353, 11.53, 12.478], [7.722, 3.146, 10.548], [9.616, 8.999, 1.243], [12.0, 7.991, 10.608], [8.797, 12.915, 1.765], [6.196, 9.795, 2.981], [2.014, 7.087, 6.557], [7.583, 7.675, 0.582], [10.945, 3.582, 9.961], [0.087, 10.97, 9.95], [3.376, 3.933, 12.135], [12.268, 0.679, 7.233], [3.039, 10.827, 11.528], [10.502, 6.167, 11.356], [0.181, 12.634, 11.709], [12.882, 3.423, 13.442]], "Ge": [[8.871, 2.858, 6.558], [11.264, 1.557, 13.552], [6.594, 11.073, 7.095], [13.273, 12.283, 1.654], [10.429, 9.907, 10.588], [5.223, 9.554, 8.532], [4.954, 4.905, 4.826], [4.593, 6.358, 2.7], [3.729, 3.424, 1.123], [8.494, 10.611, 2.763], [11.937, 7.299, 4.332], [9.929, 7.198, 2.945], [5.327, 2.655, 11.01], [5.366, 11.106, 4.916], [3.262, 0.676, 1.897], [0.425, 2.182, 2.865], [8.353, 1.685, 8.706], [5.399, 1.127, 6.144], [12.672, 10.991, 13.224], [12.497, 11.939, 8.093], [13.272, 3.743, 10.943], [1.125, 5.024, 5.587], [4.181, 5.95, 6.919], [11.433, 5.453, 13.557], [4.792, 5.838, 12.77], [10.842, 4.451, 7.444], [12.469, 11.149, 4.657], [5.764, 9.143, 13.29], [2.941, 10.485, 5.376], [0.876, 1.868, 7.946], [8.169, 1.117, 12.069], [1.358, 5.503, 11.815], [2.319, 11.909, 9.245], [11.209, 0.018, 1.991], [3.559, 11.919, 0.611], [1.19, 11.666, 3.594], [10.825, 1.229, 9.268], [8.276, 7.177, 11.866], [7.688, 0.426, 3.672], [5.355, 10.028, 11.003], [13.338, 8.652, 12.618], [9.068, 7.3, 6.6], [6.641, 3.175, 5.446], [2.192, 8.534, 11.898], [4.704, 13.194, 11.768], [8.664, 9.781, 6.877], [7.049, 13.497, 7.536], [3.349, 2.242, 7.114]], "Se": [[2.937, 9.834, 7.883], [13.384, 10.284, 6.703], [12.936, 5.12, 3.971], [5.888, 1.399, 13.129], [7.443, 2.72, 3.21], [10.128, 11.223, 8.515], [8.916, 0.359, 5.824], [12.976, 7.092, 0.81], [0.322, 4.209, 7.702], [9.201, 2.658, 0.071], [2.448, 5.259, 2.062], [11.717, 1.596, 3.666], [5.875, 7.569, 7.387], [11.481, 7.43, 6.663], [8.078, 6.886, 4.443], [4.114, 4.096, 8.493], [4.485, 0.921, 9.595], [9.869, 5.131, 1.787], [2.207, 6.993, 10.06], [0.852, 0.758, 0.787], [5.951, 4.703, 1.01], [2.611, 10.288, 2.141], [6.272, 6.197, 10.917], [1.98, 0.338, 4.107], [9.769, 10.477, 4.854], [6.712, 11.997, 11.028], [12.997, 9.146, 3.325], [2.902, 3.413, 4.924], [8.62, 5.561, 8.138], [0.99, 1.759, 10.328], [2.807, 8.139, 4.539], [8.283, 8.935, 10.249]]}}, "electronic_dielectric_constant": null, "notes_on_the_results": {"why_null": "Values of youngs_modulus_gpa, bulk_modulus_gpa and shear_modulus_gpa that aren't known to be sound are left out."}, "run_times": ["melt and quench on a learned NEP in LAMMPS, and an anneal on PET-MAD-S 1.6, 6 runs (100 atoms): 1,179 to 1,798 s each on 4 vCPUs (AMD EPYC).", "r²SCAN+rVV10 relaxation in our DFT code, 6 runs (100 atoms): 58 to 167 s each on 8 vCPUs (AMD EPYC).", "r²SCAN optical spectrum and HSE06 levels in our DFT code, 6 runs (100 atoms): 101 to 230 s each on 16 vCPUs (AMD EPYC, Intel Xeon)."]}